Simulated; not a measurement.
{"formula": "KMgNpTe3", "space_group": "P2_1/m", "property": "refractive index and optical absorption", "method": {"name": "r²SCAN+rVV10 by independent particles, moved to HSE06's gap, without excitons, local fields, phonons or spin–orbit coupling", "program": "dft", "known_error": "In our test on PbTe, whose gap spin–orbit coupling nearly closes, this method falsely made it a solar cell of 28% efficiency."}, "notes": ["In a magnet one shift for all transitions is crude, and those within an ion's own shell, which colour many such crystals, are missing. With Np, spin–orbit coupling could lower the edge by anything from almost nothing to about 1.2 eV, and no value from this spectrum is corrected for that. If p, d or f levels of Np and Te form a band edge, spin–orbit coupling mixes them, which can brighten a weak or forbidden transition, though not one that parity forbids, and can shrink the spread between polarisations. r²SCAN+rVV10 misplaces the f levels of Np, so the transitions from or to them are unreliable.", "Spin–orbit coupling, which is left out, splits a partly filled f shell, and may change the gap and this spectrum markedly.", "The onsets share the error of HSE06's gap. We have no test on such magnets, and in our tests on four magnetic dioxides of actinides HSE06 missed the measured gap by 0.3 eV on average.", "The remaining notes are on the crystal's structure and ground state.", "A partly filled 5f shell has several states in r²SCAN, and a calculation can end in one that is up to 0.1 eV per atom above the lowest, with another gap and another ranking of the magnetic orders.", "The ground state's moments on neptunium are the spins alone, without the orbital moments that spin–orbit coupling brings. The real moments on neptunium, and their order, may be quite different, or they may vanish.", "With moments on an open 5f shell, the gap in r²SCAN+rVV10 was typically one to two thirds of HSE06's in our tests, both without spin–orbit coupling, which may narrow them.", "With spin–orbit coupling a gap in r²SCAN+rVV10 is usually too narrow, so it needn't be nearer the real one than the gap without.", "r²SCAN+rVV10 can choose the wrong magnetic order, or give one to a crystal that really has none."], "caution": "Some of these results are doubtful; see the notes after them.", "structure": {"cell": {"a": 9.541, "b": 4.565, "c": 10.46, "beta": 105.01}, "sites": [["K", "2e", 0.2022, 0.25, 0.2327], ["Mg", "2e", 0.0852, 0.25, 0.6066], ["Np", "2e", 0.672, 0.25, 0.1399], ["Te", "2e", 0.0991, 0.25, 0.8705], ["Te", "2e", 0.5451, 0.25, 0.8321], ["Te", "2e", 0.7851, 0.25, 0.4699]], "relaxed_in": "r²SCAN+rVV10", "starting_structure": "a calculated one from the Alexandria database"}, "values": {"refractive_index_at_long_wavelengths": 2.41, "electronic_permittivity": 5.79, "refractive_index_at_589_nm": 2.79, "refractive_index_at_589_nm_by_polarisation": {"at 16° from c": 2.53, "along b": 2.88, "at 31° from a": 2.94}, "birefringence_at_long_wavelengths": 0.175, "birefringence_at_589_nm": 0.408, "abbe_number": null, "onset_of_direct_absorption_at_1_per_μm_eV": 2.11, "onset_above_band_gap_eV": 0.15, "onset_of_direct_absorption_at_10_per_μm_eV": 2.52, "direct_absorption_at_589_nm_per_μm": 0.72, "efficiency_of_an_ideal_solar_cell_0.5_μm_thick_by_direct_absorption_percent": 18.6}, "ground_state": {"method": "r²SCAN+rVV10", "program": "dft", "energy_above_hull_meV_per_atom": 0, "magnetic_order": "antiferromagnetic"}, "notes_on_the_results": {"notes": ["Spin–orbit coupling takes much of r²SCAN+rVV10's gap, so this spectrum, which lacks it, may be far from the real one.", "Every transition is moved up by 0.68 eV, which makes the least direct gap 1.96 eV, as in HSE06. That is also its band gap.", "The transition across r²SCAN+rVV10's least direct gap is forbidden or nearly so: its Kane energy 2|p|²/m is under 0.01 eV. The first transition at that point whose mean Kane energy is 1 eV or more lies 1.41 eV higher.", "Some polarisation reaches 1 per μm at 2.09 eV, and at 2.45 eV all of them do, a spread of 0.36 eV. The first polarisation lies nearly perpendicular to the bc plane and the last along c, 82° apart.", "Up to 9 eV, the mean ε₂, smoothed by 0.1 eV, has peaks of 2.6 at 2.8 eV and 9.0 at 6.5 eV.", "Light of 589 nm lies above the direct gap, so the index there is the real part of a complex one, which we haven't tested and which can change fast with the wavelength. The mean index rises by 0.1960 from 656 to 486 nm, for an Abbe number of 9.1, which doesn't count, since the crystal absorbs at or near those wavelengths.", "Sunlight (AM1.5G) offers 15.5 mA/cm² above the band gap of 1.96 eV, of which a film 500 nm thick on a mirror, with no reflection at its front, absorbs 12.2. With only the radiative loss of a perfect absorber with that gap, a film's efficiency would be 18.6%.", "The remaining notes are on the crystal's structure and ground state.", "The ground state's band edges weren't searched for again with spin–orbit coupling, so its gap with that may be too wide."]}, "run_times": {"this_property": ["HSE06 single point with band energies, 2 runs (24 atoms, 15 k-points, bands at 8 k-points, spin-polarised): 48 to 58 min each on 32 vCPUs (Intel Xeon).", "PBEsol+U single point, 2 runs (24 atoms, 6 k-points, spin-polarised): 55 s to 3.8 min each on 4 vCPUs (Intel Xeon).", "PBEsol+U search for the lowest filling of the orbitals (24 atoms, 6 k-points, spin-polarised, light settings): 15 min on 4 vCPUs (Intel Xeon).", "r²SCAN+rVV10 single point with independent-particle optics, 2 runs (24 atoms, 48 k-points, spin-polarised): 3.9 min (1 k-point for the optics, 89 empty bands) and 2.8 h (196 empty bands, k·p interpolation between the k-points) on 16 vCPUs (Intel Xeon).", "Together these used 103 vCPU-hours."]}}